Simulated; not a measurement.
{"formula": "LaScAgIn", "space_group": "F-43m", "property": "Bader charges", "method": {"name": "r²SCAN, with Bader's analysis of the density", "program": "our DFT code", "known_error": "In our tests on over 100 crystals, our DFT code's and VASP's mean charges of an element differed by 0.01 e in the median, and by about 0.3 e at most, in perchlorates, where our DFT code's match a calculation with all the electrons."}, "notes": ["A Bader charge is not an oxidation state: in a salt it's usually smaller, and in an alloy it also counts how the atoms share the space.", "Our own script averages the atoms' charges, and gives any maximum of the density on a bond between two like atoms of a non-metal or metalloid to those atoms.", "Electrons between the atoms, as in an electride, count as an atom's unless the density has a maximum there."], "values": {"mean_charges_e": {"La": 1.3, "Sc": 1.42, "Ag": -1.17, "In": -1.56}, "mean_basin_volumes_Å3": {"La": 23.6, "Sc": 14.8, "Ag": 29.4, "In": 35.2}}, "structure": {"cell": {"a": 7.443}, "sites": [["La", "4a", 0, 0, 0], ["Sc", "4b", 0.5, 0.5, 0.5], ["Ag", "4c", 0.25, 0.25, 0.25], ["In", "4d", 0.75, 0.75, 0.75]], "relaxed_in": "r²SCAN", "starting_structure": "a calculated one from the Alexandria database"}, "ground_state": {"method": "r²SCAN", "program": "our DFT code", "energy_above_hull_meV_per_atom": 81, "magnetic_order": "none"}, "run_times": {"this_property": ["Our DFT code, r²SCAN single point with Bader charges (4 atoms, 13×13×13 k-mesh): 13 s on 4 vCPUs (Intel Xeon)."]}}